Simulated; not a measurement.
{"formula": "Rb3Bi", "space_group": "P6_3/mmc", "property": "Seebeck coefficient against doping and temperature", "of": {"carriers": "electrons"}, "method": {"name": "Boltzmann equation at a constant relaxation time, on r²SCAN's bands with spin–orbit coupling and without rVV10", "program": "The DFT code and BoltzTraP2 26.3.1", "known_error": "In our tests on six undoped semimetals at 300 K, it had the wrong sign in four, and missed the measured coefficients by 9 to 177 μV/K. In later tests with the DFT code on ScAs and WSi₂, whose bands overlap by over 1 eV, it had the right signs, and missed their small coefficients by up to 7 μV/K. In our tests on 18 doped crystals with gaps under 1 eV in r²SCAN, it missed 76 measured coefficients by 24 μV/K in the median, and nine in ten by under 100. Our checks add no k-points between the lines that a note describes, so a value can occasionally be off by several times what they show, above all where many bands cross near an edge, as in a supercell."}, "notes": ["Each mass is that of one parabolic band with as many electrons and the same conductivity or Seebeck coefficient. Those are of the electrons alone, and count the undoped crystal's own among them.", "The values without an axis are for grains of all orientations side by side.", "While one sign of carrier conducts, the coefficient depends on how the relaxation time changes with energy, and not on its length. The second set of values has scattering in proportion to the density of states, which in doped crystals missed measurements by more, nearly always falling short, and sometimes had the wrong sign. Among undoped semimetals it had the measured sign in CoSi, NbP, NbAs, TaAs and ScAs, but on r²SCAN's bands not in Fe₂VAl.", "Doping only moves the Fermi level in the static crystal's bands, which is crude at 10²¹ per cm³. Phonon drag and polarons are left out, and whether the crystal can be so doped or so heated isn't calculated.", "The remaining notes are on the crystal's structure and ground state.", "Without spin–orbit coupling, the gap in r²SCAN+rVV10 of a compound of Pb, Bi or Po can be far wider than the real one, as it is in PbTe and Bi₂Te₃.", "With spin–orbit coupling a gap in r²SCAN+rVV10 is usually too narrow, so it needn't be nearer the real one than the gap without."], "caution": "Some of these results are doubtful; see the notes after them.", "structure": {"cell": {"a": 6.407, "c": 11.307}, "sites": [["Rb", "2b", 0, 0, 0.25], ["Rb", "4f", "1/3", "2/3", 0.5833], ["Bi", "2c", "1/3", "2/3", 0.25]], "relaxed_in": "r²SCAN+rVV10", "starting_structure": "a calculated one from the Materials Project"}, "values": {"net_doping_per_cm3": [1e+18, 1e+19, 1e+20, 1e+21], "seebeck_coefficient_microvolt_per_K": {"300 K": [-53, -57, -26, null], "600 K": [-70, -72, -52, null], "900 K": [-81, -82, -72, null]}, "seebeck_coefficient_with_scattering_by_density_of_states_microvolt_per_K": {"300 K": [-14, null, -5, null], "600 K": [-20, -19, -9, null], "900 K": [-24, -23, -14, null]}, "seebeck_coefficient_by_axis_microvolt_per_K": {"a": {"300 K": [-56, -60, -28, null], "600 K": [-71, -73, -54, null], "900 K": [-82, -83, -74, null]}, "c": {"300 K": [null, null, -25, null], "600 K": [-69, -69, -49, null], "900 K": [-80, -80, -69, null]}}, "conductivity_over_relaxation_time_1e18_per_ohm_m_s": {"300 K": [1.7, 2.2, 11, null], "600 K": [4.0, 4.3, 11, null], "900 K": [6.8, 7.0, 11, null]}, "conductivity_over_relaxation_time_by_axis_1e18_per_ohm_m_s": {"a": {"300 K": [1.4, 1.9, 9.9, null], "600 K": [3.5, 3.8, 9.8, null], "900 K": [6.1, 6.4, 10, null]}, "c": {"300 K": [null, 2.9, 13, null], "600 K": [4.9, 5.3, 12, null], "900 K": [8.0, 8.3, 13, null]}}, "undoped_seebeck_coefficient_microvolt_per_K": {"300 K": -52, "600 K": -70, "900 K": -81}, "undoped_seebeck_coefficient_with_scattering_by_density_of_states_microvolt_per_K": {"300 K": -15, "600 K": -20, "900 K": -24}, "undoped_seebeck_coefficient_by_axis_microvolt_per_K": {"a": {"300 K": -54, "600 K": -71, "900 K": -82}, "c": {"300 K": null, "600 K": -69, "900 K": -80}}, "undoped_conductivity_over_relaxation_time_1e18_per_ohm_m_s": {"300 K": 1.6, "600 K": 4.0, "900 K": 6.7}, "undoped_conductivity_over_relaxation_time_by_axis_1e18_per_ohm_m_s": {"a": {"300 K": 1.4, "600 K": 3.5, "900 K": 6.1}, "c": {"300 K": null, "600 K": 4.9, "900 K": 8.0}}, "undoped_carriers_of_each_sign_per_cm3": {"300 K": 7.3e+18, "600 K": 2.6e+19, "900 K": 5.5e+19}, "fermi_level_above_the_conduction_band_bottom_eV": {"300 K": [0.14, 0.17, 0.47, null], "600 K": [0.24, 0.26, 0.46, null], "900 K": [0.33, 0.34, 0.46, null]}, "conductivity_mass_in_electron_masses": {"300 K": [0.13, 0.15, 0.26, null], "600 K": [0.19, 0.2, 0.26, null], "900 K": [0.24, 0.24, 0.28, null]}, "seebeck_mass_in_electron_masses": {"300 K": [0.095, 0.11, 0.19, null], "600 K": [0.14, 0.14, 0.19, null], "900 K": [0.17, 0.17, 0.2, null]}, "highest_power_factor_over_relaxation_time_1e10_W_per_m_K2_s": {"300 K": null, "600 K": 2.9, "900 K": 5.8}, "doping_at_that_power_factor_per_cm3": {"300 K": null, "600 K": 8e+19, "900 K": 1e+20}, "seebeck_coefficient_at_that_power_factor_microvolt_per_K": {"300 K": null, "600 K": -58, "900 K": -69}, "overlap_of_these_bands_eV": 0.01}, "ground_state": {"method": "r²SCAN+rVV10", "program": "dft", "energy_above_hull_meV_per_atom": 0, "magnetic_order": "none"}, "notes_on_the_results": {"notes": ["The undoped crystal's own electrons and holes change the coefficient by 10 μV/K or more up to 10¹⁸ per cm³ at 300 K, up to 10¹⁹ at 600 K and up to 10¹⁹ at 900 K, and the second set's often at heavier doping and lower temperature too. Those values hang on the overlap, and on giving electrons and holes the same relaxation time. r²SCAN can close a real gap. HSE06 gives these bands no gap.", "The bands have an overlap of 0.01 eV, against a gap of 0.21 eV without spin–orbit coupling. A narrow gap or an overlap can change much with the method, and these results with it.", "Within 0.3 eV of their bottom, the conduction bands have minima at Γ (one valley).", "The sums count the calculated bands' states within 1.2 eV of the band edges, with BoltzTraP2's limit on the Fermi function's argument (fd._FD_XMAX) set to 60. For the second set, our script finds the mean squared velocity at each energy in bins of 0.005 meV, on up to eight randomly shifted k-meshes.", "BoltzTraP2 interpolated the bands from 133 k-points that symmetry leaves distinct, and misses further points near the edges by about 3 meV. The crystal's lattice planes lie up to 11.3 Å apart, so each k-point near a band edge was put on a line of 16 across the zone, at right angles to those planes. As a check, the sums were repeated with lines of half as many, and with a Fourier series that is smoother from one line to the next, and on a coarser mesh of the interpolated bands, each time with other random shifts. That changes the given tables of Seebeck coefficients and conductivities by 5% or less, with a coefficient's size taken as at least 86 μV/K and at most 500. Any that it changes by over 5%, or doesn't give, is null, as is an axis's coefficient wherever its conductivity is. So is any mass or power factor that rests on one, or itself changes by over 10%, or whose best doping isn't settled.", "The undoped values hang on the overlap, and the coefficient above all on the assumption that electrons and holes have the same relaxation time.", "A Seebeck coefficient is also null where the Fermi level would lie over 0.5 eV beyond the overlap, which wasn't calculated.", "The highest power factor is sought among the dopings of 10¹⁷ to 10²¹ per cm³ that give the coefficient the carriers' own sign, and leave the Fermi level within 0.5 eV of the overlap. At 600 and 900 K its coefficient is under 100 μV/K in size, so the carriers' own conduction of heat would leave a poor thermoelectric."]}, "run_times": {"this_property": ["r²SCAN single point, 2 runs (8 atoms): 11 s (32 k-points) and 15 s (144 k-points) on 4 vCPUs (AMD EPYC).", "r²SCAN single point with band energies, 2 runs (8 atoms, 75 k-points): 17 s (bands at 39 k-points) and 20 s (bands at 56 k-points) on 4 vCPUs (AMD EPYC).", "r²SCAN+SOC single point with band energies, 4 runs (8 atoms, 75 k-points): from 8 s (bands at 3 k-points) to 22 s (bands at 63 k-points) on 16 vCPUs (AMD EPYC), summing to 52 s.", "r²SCAN+SOC single point with band energies (8 atoms, 75 k-points, bands at 89 k-points): 3.7 min on 4 vCPUs (Intel Xeon).", "BoltzTraP2, band interpolation and Boltzmann transport, 4 runs (8 atoms, 6 bands): from 12 s to 18 s (both of those: 133 irreducible k-points) on 4 vCPUs (AMD EPYC), summing to 63 s.", "BoltzTraP2, band interpolation and search for valleys (8 atoms, 6 bands, 50 irreducible k-points): 5 s on 4 vCPUs (AMD EPYC).", "Together these used 37 vCPU-minutes."]}}